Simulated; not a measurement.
{"formula": "ZrSe2", "space_group": "P-3m1", "property": "Seebeck coefficient against doping and temperature", "of": {"carriers": "electrons"}, "method": {"name": "Boltzmann equation at a constant relaxation time, on r²SCAN's bands with spin–orbit coupling and without rVV10", "program": "The DFT code and BoltzTraP2 26.3.1", "known_error": "In our tests on 18 doped crystals with gaps under 1 eV in r²SCAN, it missed 76 measured coefficients by 24 μV/K in the median, and nine in ten by under 100."}, "notes": ["BoltzTraP2 interpolated the bands from 311 k-points that symmetry leaves distinct, and misses further points near the edges by about 1 meV.", "Each mass is that of one parabolic band with as many electrons and the same conductivity or Seebeck coefficient. Those are of the electrons alone, and count the undoped crystal's own among them.", "The values without an axis are for grains of all orientations side by side.", "While one sign of carrier conducts, the coefficient depends on how the relaxation time changes with energy, and not on its length. The second set of values has scattering in proportion to the density of states, which in doped crystals missed measurements by more, nearly always falling short, and sometimes had the wrong sign.", "Doping only moves the Fermi level in the static crystal's bands, which is crude at 10²¹ per cm³. Phonon drag and polarons are left out, and whether the crystal can be so doped or so heated isn't calculated."], "caution": "Some of these results are doubtful; see the notes after them.", "structure": {"cell": {"a": 3.788, "c": 6.183}, "sites": [["Zr", "1a", 0, 0, 0], ["Se", "2d", "1/3", "2/3", 0.2537]], "relaxed_in": "r²SCAN+rVV10", "starting_structure": "a calculated one from the Materials Project"}, "values": {"net_doping_per_cm3": [1e+18, 1e+19, 1e+20, 1e+21], "seebeck_coefficient_microvolt_per_K": {"300 K": [-564, -367, -184, -70], "600 K": [-268, -461, -282, -123], "900 K": [-34, -209, -330, -161]}, "seebeck_coefficient_with_scattering_by_density_of_states_microvolt_per_K": {"300 K": [-501, -305, -128, -28], "600 K": [35, -370, -211, -73], "900 K": [165, 28, -247, -111]}, "seebeck_coefficient_by_axis_microvolt_per_K": {"a": {"300 K": [-566, -370, -186, -73], "600 K": [-393, -471, -287, -126], "900 K": [-146, -297, -338, -165]}, "c": {"300 K": [-545, -348, -162, -29], "600 K": [201, -376, -235, -67], "900 K": [294, 189, -235, -101]}}, "conductivity_over_relaxation_time_1e18_per_ohm_m_s": {"300 K": [0.05, 0.5, 4.9, 42], "600 K": [0.1, 0.47, 4.5, 41], "900 K": [0.84, 0.93, 4.3, 39]}, "conductivity_over_relaxation_time_by_axis_1e18_per_ohm_m_s": {"a": {"300 K": [0.066, 0.65, 6.4, 59], "600 K": [0.12, 0.63, 6.1, 58], "900 K": [0.94, 1.1, 5.9, 56]}, "c": {"300 K": [0.02, 0.19, 1.8, 9.3], "600 K": [0.063, 0.15, 1.3, 7.9], "900 K": [0.64, 0.5, 1.0, 6.6]}}, "undoped_seebeck_coefficient_microvolt_per_K": {"300 K": -4, "600 K": -7, "900 K": -12}, "undoped_seebeck_coefficient_with_scattering_by_density_of_states_microvolt_per_K": {"300 K": 470, "600 K": 245, "900 K": 177}, "undoped_seebeck_coefficient_by_axis_microvolt_per_K": {"a": {"300 K": -344, "600 K": -174, "900 K": -125}, "c": {"300 K": 613, "600 K": 379, "900 K": 301}}, "undoped_conductivity_over_relaxation_time_1e18_per_ohm_m_s": {"300 K": 0.00026, "600 K": 0.091, "900 K": 0.84}, "undoped_conductivity_over_relaxation_time_by_axis_1e18_per_ohm_m_s": {"a": {"300 K": 0.00026, "600 K": 0.095, "900 K": 0.93}, "c": {"300 K": 0.00028, "600 K": 0.082, "900 K": 0.67}}, "undoped_carriers_of_each_sign_per_cm3": {"300 K": 2500000000000000.0, "600 K": 9.4e+17, "900 K": 9.3e+18}, "fermi_level_above_the_conduction_band_bottom_eV": {"300 K": [-0.1, -0.04, 0.03, 0.18], "600 K": [-0.25, -0.15, -0.02, 0.16], "900 K": [-0.28, -0.25, -0.1, 0.13]}, "conductivity_mass_in_electron_masses": {"300 K": [0.56, 0.56, 0.58, 0.66], "600 K": [0.62, 0.62, 0.63, 0.69], "900 K": [0.67, 0.67, 0.67, 0.72]}, "seebeck_mass_in_electron_masses": {"300 K": [1.7, 1.7, 1.8, 2.4], "600 K": [2.0, 2.0, 2.0, 2.3], "900 K": [2.1, 2.1, 2.2, 2.3]}, "highest_power_factor_over_relaxation_time_1e10_W_per_m_K2_s": {"300 K": 21, "600 K": 62, "900 K": 100}, "doping_at_that_power_factor_per_cm3": {"300 K": 1e+21, "600 K": 1e+21, "900 K": 1e+21}, "seebeck_coefficient_at_that_power_factor_microvolt_per_K": {"300 K": -70, "600 K": -125, "900 K": -161}, "with_a_coefficient_of_at_least_100_microvolt_per_K": {"highest_power_factor_over_relaxation_time_1e10_W_per_m_K2_s": {"300 K": 19}, "doping_at_that_power_factor_per_cm3": {"300 K": 4e+20}, "seebeck_coefficient_at_that_power_factor_microvolt_per_K": {"300 K": -100}}, "gap_of_these_bands_eV": 0.48}, "ground_state": {"method": "r²SCAN+rVV10", "program": "dft", "energy_above_hull_meV_per_atom": 0, "magnetic_order": "none"}, "notes_on_the_results": {"notes": ["The undoped crystal's own electrons and holes change the coefficient by 10 μV/K or more up to 10¹⁹ per cm³ at 600 K and up to 10¹⁹ at 900 K, and the second set's often at heavier doping and lower temperature too. Those values hang on the gap, and on giving electrons and holes the same relaxation time. r²SCAN usually makes a gap too narrow. HSE06 gives these bands a gap of 0.80 eV.", "The bands have a gap of 0.48 eV, against a gap of 0.61 eV without spin–orbit coupling.", "Within 0.3 eV of their bottom, the conduction bands have minima at L (3 valleys). Valleys with a barrier of under 15 meV between them count as one.", "The undoped values hang on the gap, and the coefficient above all on the assumption that electrons and holes have the same relaxation time. At 300, 600 and 900 K the two sets disagree even in its sign, so the bands alone don't settle it. At 300 K they hold only for a perfect crystal, since a real one's defects can outnumber so few carriers.", "The highest power factor is sought among the dopings of 10¹⁷ to 10²¹ per cm³ that give the coefficient the carriers' own sign, and leave the Fermi level within 0.5 eV of the gap. At 300 and 900 K it is still rising at one of those limits. At 300 K its coefficient is under 100 μV/K in size, so the carriers' own conduction of heat would leave a poor thermoelectric.", "The remaining notes are on the crystal's structure and ground state.", "At its size, the gap in r²SCAN+rVV10 is typically 20 to 40% too narrow, by our tests, and can be under half the real one."]}, "run_times": {"this_property": ["r²SCAN single point, 2 runs (3 atoms): 1 s (144 k-points) and 2 s (576 k-points) on 4 vCPUs (AMD EPYC).", "r²SCAN single point with band energies, 3 runs (3 atoms, 320 k-points): from 2 s (bands at 33 k-points) to 4 s (bands at 12 k-points) on 4 vCPUs, summing to 9 s.", "r²SCAN+SOC single point with band energies, 2 runs (3 atoms, 288 k-points): 17 s (bands at 69 k-points) and 24 s (bands at 126 k-points) on 4 vCPUs (AMD EPYC).", "r²SCAN+SOC single point with band energies (3 atoms, 288 k-points, bands at 156 k-points): 17 s on 16 vCPUs (AMD EPYC).", "BoltzTraP2, band interpolation and Boltzmann transport (3 atoms, 5 bands, 311 irreducible k-points): 7 s on 4 vCPUs (AMD EPYC).", "BoltzTraP2, band interpolation and search for valleys (3 atoms, 5 bands, 311 irreducible k-points): 5 s on 4 vCPUs (AMD EPYC).", "Together these used 8.9 vCPU-minutes."]}}